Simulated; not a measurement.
{"formula": "Y4MgTe5", "space_group": "I4/m", "property": "band gap", "method": {"name": "HSE06, without phonons or spin–orbit coupling, but for the values that name the coupling", "program": "dft", "known_error": "In our tests HSE06 closed several narrow gaps, of up to 0.3 eV, and an optical one of 0.75 eV. A zero can also be false where the real crystal has a lower symmetry."}, "notes": ["The calculation keeps the crystal's symmetry, so it could miss a gap that needs orbitals or charges to order, or atoms to pair."], "values": {"band_gap_eV": 0.0, "band_gap_with_spin_orbit_eV": 0.0}, "structure": {"cell": {"a": 9.658, "c": 6.097}, "sites": [["Y", "8h", 0.1915, 0.407, 0], ["Mg", "2a", 0, 0, 0], ["Te", "2b", 0, 0, 0.5], ["Te", "8h", 0.0994, 0.7158, 0]], "relaxed_in": "r²SCAN+rVV10", "starting_structure": "a calculated one from the Alexandria database"}, "ground_state": {"method": "r²SCAN+rVV10", "program": "dft", "energy_above_hull_meV_per_atom": 90, "band_gap_eV": 0.0, "band_gap_with_spin_orbit_eV": 0.0, "magnetic_order": "none"}, "notes_on_the_results": {"notes": ["When HSE06 is made self-consistent with spin–orbit coupling, there is still no gap."]}, "run_times": {"this_property": ["HSE06 single point with band energies (10 atoms, 81 k-points, bands at 8 k-points): 42 s on 16 vCPUs (Intel Xeon).", "r²SCAN+SOC single point with band energies (10 atoms, 96 k-points, with a search for the band edges over many further k-points): 17 s on 16 vCPUs (AMD EPYC).", "HSE06+SOC single point with band energies (10 atoms, 81 k-points, bands at 4 k-points): 3.3 min on 32 vCPUs (AMD EPYC).", "r²SCAN single point, 2 runs (10 atoms): 13 s (32 k-points) and 39 s (320 k-points) on 4 vCPUs (Intel Xeon).", "r²SCAN single point with band energies (10 atoms, 160 k-points, bands at 112 k-points): 12 s on 16 vCPUs (AMD EPYC).", "Together these used 2.2 vCPU-hours."]}}